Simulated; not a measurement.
{"formula": "HfIrPd2", "space_group": "P4/mmm", "property": "orbital make-up of the electronic states", "method": {"name": "r²SCAN, with Löwdin's projections of the states", "program": "our DFT code", "known_error": "In our tests on 61 crystals, our DFT code and VASP agreed within 0.05 eV on a centre and 1 point on a share nine times in ten, but another choice of orbitals often changes a share by 10 to 60% of itself, and typically moves a centre by 0.1 eV, or by 0.3 for an early metal's d and 0.7 for a metal's p."}, "notes": ["Our DFT code projects the states on free atoms' orbitals, made orthogonal by Löwdin's method, and our own script averages over energy, so counts and shares are approximate.", "A shell's centre is the mean energy of the middle 80% of its filled states, over all its element's atoms, and its marks are the means around their 10% and 90% points. Its count includes its share of the bonds, so a formally empty shell has one too.", "Energies are from the Fermi level, and states are counted down to −12 eV, or −17 for Hf 5d. A shell may have gaps between its marks, so its centre is a mean and needn't be a level. Weight in a distant band can pull a mark far out, and the centre too.", "Densities of states are of both spins, and are converged to about 5%, except beside narrow peaks and in dips. Those at the Fermi level are averaged over about 0.1 eV, so beside a steep edge they take in its tail.", "The rest of the states lies in shells that aren't named, such as most elements' outer s, or in no orbital, as between the atoms. Most metals' empty p shells aren't projected on, so their neighbours' counts and shares take in part of that weight.", "These states are calculated without spin–orbit coupling, which would split Hf 5d and Ir 5d."], "values": {"filled_shells": {"Hf 5d": {"electrons_per_atom": 2.9, "centre_eV": -3.15, "lower_mark_eV": -5.4, "upper_mark_eV": -0.7}, "Ir 5d": {"electrons_per_atom": 8.1, "centre_eV": -2.5, "lower_mark_eV": -4.9, "upper_mark_eV": -0.6}, "Pd 4d": {"electrons_per_atom": 9.2, "centre_eV": -3.32, "lower_mark_eV": -5.1, "upper_mark_eV": -1.2}}, "states_at_the_fermi_level_per_eV_per_atom": 0.72, "mean_states_per_eV_per_atom_in_ranges_from_the_fermi_level": {"−1.5 to 0 eV": 0.97, "−0.3 to 0 eV": 0.78, "0 to 0.3 eV": 0.43, "0 to 1.5 eV": 0.17}, "shares_at_the_fermi_level_percent": {"Pd 4d": 41, "Ir 5d": 40, "Hf 5d": 9, "the rest": 11}, "states_at_the_fermi_level_per_eV_per_atom_of_its_element": {"Hf 5d": 0.25, "Ir 5d": 1.15, "Pd 4d": 0.59}}, "structure": {"cell": {"a": 3.928, "c": 4.046}, "sites": [["Hf", "1a", 0, 0, 0], ["Ir", "1c", 0.5, 0.5, 0], ["Pd", "2e", 0, 0.5, 0.5]], "relaxed_in": "r²SCAN", "starting_structure": "a calculated one from the Alexandria database"}, "ground_state": {"method": "r²SCAN", "program": "our DFT code", "energy_above_hull_meV_per_atom": 81, "magnetic_order": "none"}, "notes_on_the_results": {"notes": ["Within 1.5 eV of the Fermi level the density of states, per eV and atom and averaged over about 0.1 eV, is highest (1.26) at the lower end of that range. Within 1.5 eV of the Fermi level it is lowest (0.037) at +1.00 eV."]}, "run_times": {"this_property": ["Our DFT code, r²SCAN single point with density of states (4 atoms, 9×9×9 k-mesh, 4,624-point k-mesh for the density of states): 21 s on 4 vCPUs (AMD EPYC)."]}}